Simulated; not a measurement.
{"formula": "GeAs2Se4", "space_group": "R-3m", "property": "relaxed structure and formation energy", "method": {"name": "r²SCAN+rVV10", "program": "dft", "known_error": "On layered crystals in our tests, it missed measured formation enthalpies by 0.08 eV per atom and volumes by 1.9% on average. Its competing phases and elements may have used any of our builds. Put on one zero, their energies agreed within 0.13 meV per atom in nine of ten, but about one magnetic run in fifty ended in another state."}, "notes": ["A learned potential took the relaxation's first steps, and DFT finished it. No distortion of lower symmetry was looked for, except any that an order of spins or orbitals brings, so the crystal may be unstable against one.", "The hull is built from a list of measured and predicted phases of these elements, in the same method. Most of those were relaxed by a learned potential and then loosely by DFT, which in a few left the potential's cell as it was.", "A label such as Se1 counts that element's sites, in the structure's order.", "The formation energy is relative to diamond Ge, grey As and trigonal Se.", "Our list of phases has no other structure of this formula, so none was compared."], "caution": "Some of these results are doubtful; see the notes after them.", "structure": {"cell": {"a": 3.82, "c": 37.696}, "sites": [["Ge", "3a", 0, 0, 0], ["As", "6c", 0, 0, 0.4239], ["Se", "6c", 0, 0, 0.1282], ["Se", "6c", 0, 0, 0.2896]], "relaxed_in": "r²SCAN+rVV10", "before_relaxation": {"source": "a calculated one, made by putting other elements into a structure from the Materials Project or the Crystallography Open Database and relaxing it with the learned potential PET-OMat", "space_group": "R-3m", "cell": {"a": 3.875, "c": 40.161}, "sites": [["Ge", "3a", 0, 0, 0], ["As", "6c", 0, 0, 0.4193], ["Se", "6c", 0, 0, 0.1213], ["Se", "6c", 0, 0, 0.2919]]}}, "values": {"formation_energy_eV_per_atom": -0.121, "energy_above_hull_meV_per_atom": 73, "cohesive_energy_eV_per_atom": 3.12, "band_gap_eV": 0.62, "gap_is_direct": false, "least_direct_gap_eV": 0.66, "density_g_per_cm3": 5.63, "volume_Å3_per_atom": 22.68, "magnetic_order": "none", "dimensions_of_bonding": 2, "is_polar": false, "nearest_neighbours_Å": {"As–Se": 2.62, "Ge–Se": 2.75}, "neighbours": {"Ge": "6 Se at 2.75 Å [GeSe₆ octahedron]", "As": "6 Se (3 at 2.62 and 3 at 2.82 Å) [AsSe₆ octahedron, angles 85 to 93°]", "Se1": "3 As at 2.62 Å", "Se2": "3 Ge at 2.75 Å and 3 As at 2.82 Å"}, "shortest_distances_of_other_pairs_Å": {"Ge–Ge": 3.82}, "lowest_mixture_of_other_formulas": [{"formula": "As2Se3", "space_group": "P2_1/c", "share_of_atoms": 0.476, "formation_energy_eV_per_atom": -0.137, "structure_is_from": "the Materials Project"}, {"formula": "GeSe2", "space_group": "I-42d", "share_of_atoms": 0.429, "formation_energy_eV_per_atom": -0.301, "structure_is_from": "the Materials Project"}, {"formula": "As", "share_of_atoms": 0.095}], "energy_above_that_mixture_meV_per_atom": 73}, "notes_on_the_results": {"notes": ["With a gap as narrow as this crystal's, r²SCAN+rVV10 can put the wrong valley lowest, as it does in Ge.", "Through its 6 Se, Ge shares edges with 6 Ge and 6 As, and corners with 6 As. Through its 6 Se, As shares edges with 3 Ge and 6 As, and corners with 3 Ge.", "The strongest bonds, judged by their lengths, form layers, and the shortest contact between those is Se–Se at 3.64 Å.", "No moments survive from a start with parallel spins.", "The band gap is indirect, from a point near k = (0.2, 0, 1.05) to the zone-boundary point k = (0, 0, 1.5). The least direct gap lies at the zone-boundary point k = (0, 0, 1.5). Here k is in the reciprocal axes of the conventional cell.", "At its size, the gap in r²SCAN+rVV10 is typically 20 to 40% too narrow, by our tests, and can be under half the real one."]}, "run_times": {"relaxation_and_ground_state": ["The learned potential PET-MAD, first guess at the structure, which DFT may not use (7 atoms): 14 s on 4 vCPUs (AMD EPYC).", "r²SCAN+rVV10 single point (7 atoms, 100 k-points, spin-polarised): 7 s on 4 vCPUs (Intel Xeon 6975P-C).", "r²SCAN+rVV10 relaxation, 2 runs (7 atoms): 8 s (128 k-points, 7 steps) and 14 s (256 k-points, 6 steps) on 4 vCPUs.", "r²SCAN+rVV10 single point with band energies, 3 runs (7 atoms, 128 k-points): from 5 s (bands at 11 k-points) to 10 s (bands at 89 k-points) on 4 vCPUs (Intel Xeon 6975P-C), summing to 21 s.", "Together these used 4.3 vCPU-minutes."]}}